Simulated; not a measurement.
{"formula": "C6H8IN3O2", "space_group": "P-1", "property": "Bader charges", "method": {"name": "r²SCAN+rVV10, with Bader's analysis of the density", "program": "our DFT code", "known_error": "In our tests on over 100 crystals, our DFT code's and VASP's mean charges of an element differed by 0.01 e in the median, and by about 0.3 e at most, in perchlorates, where our DFT code's match a calculation with all the electrons."}, "notes": ["Sites are numbered by element in the order of the structure's list, and are given only where an element's atoms differ by 0.05 e or more.", "A Bader charge is not an oxidation state: in a salt it's usually smaller, and in an alloy it also counts how the atoms share the space.", "Our own script averages the atoms' charges, and gives any maximum of the density on a bond between two like atoms of a non-metal or metalloid to those atoms.", "The values leave out spin–orbit coupling.", "The remaining notes are on the crystal's structure and ground state.", "In a crystal of molecules, the gap in r²SCAN+rVV10 was typically 35 to 45% narrower than by G₀W₀ in our tests."], "values": {"mean_charges_e": {"C": 0.42, "H": 0.09, "O": -0.52, "N": -0.76, "I": 0.05}, "charges_of_unlike_sites_e": {"C1": 0.78, "C2": -0.18, "C3": 0.35, "C4": 1.04, "C5": 0.56, "C6": -0.01, "H1": 0.08, "H2": 0.08, "H3": 0.09, "H4": 0.07, "H5": 0.11, "H6": 0.06, "H7": 0.15, "H8": 0.09, "N1": -1.3, "N2": 0.25, "N3": -1.23}, "mean_basin_volumes_Å3": {"C": 8.6, "H": 5.8, "O": 16.0, "N": 11.4, "I": 45.9}}, "structure": {"cell": {"a": 6.202, "b": 7.55, "c": 9.438, "alpha": 85.59, "beta": 84.99, "gamma": 73.12}, "sites": [["C", "2i", 0.0705, 0.0402, 0.3278], ["C", "2i", 0.0956, 0.1938, 0.9086], ["C", "2i", 0.1124, 0.2011, 0.7475], ["C", "2i", 0.2583, 0.7481, 0.3589], ["C", "2i", 0.2658, 0.0248, 0.3935], ["C", "2i", 0.3227, 0.5441, 0.3574], ["H", "2i", 0.0645, 0.719, 0.0468], ["H", "2i", 0.1307, 0.0522, 0.9531], ["H", "2i", 0.0932, 0.342, 0.7038], ["H", "2i", 0.2424, 0.4855, 0.4498], ["H", "2i", 0.2746, 0.1142, 0.7066], ["H", "2i", 0.2736, 0.4973, 0.262], ["H", "2i", 0.3277, 0.1348, 0.4249], ["H", "2i", 0.5049, 0.4903, 0.3617], ["O", "2i", 0.0767, 0.6503, 0.6725], ["O", "2i", 0.2482, 0.8081, 0.7829], ["N", "2i", 0.0667, 0.8616, 0.3062], ["N", "2i", 0.0946, 0.7978, 0.7116], ["N", "2i", 0.3801, 0.8441, 0.4125], ["I", "2i", 0.3527, 0.2947, 0.9857]], "relaxed_in": "r²SCAN+rVV10", "starting_structure": "a measured one from the Crystallography Open Database"}, "ground_state": {"method": "r²SCAN+rVV10", "program": "our DFT code", "energy_above_hull_meV_per_atom": 404, "magnetic_order": "none"}, "notes_on_the_results": {"notes": ["The remaining notes are on the crystal's structure and ground state.", "Its volume ends 8% smaller than in the measured structure from which it began. The calculation leaves out thermal and zero-point expansion."]}, "run_times": {"this_property": ["Our DFT code, r²SCAN+rVV10 single point with Bader charges (40 atoms, 96 k-points): 28 s on 16 vCPUs (AMD EPYC)."]}}